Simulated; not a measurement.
{"formula": "Mg5CdS6", "space_group": "C2/m", "property": "band gap", "method": {"name": "HSE06, without phonons or spin–orbit coupling, but for the values that name the coupling", "program": "dft", "known_error": "In our tests on 150 semiconductors to which it gave 1 to 4 eV, HSE06 missed the measured gap by 0.3 eV on average, and was up to about 1 eV too narrow in ionic ones."}, "notes": ["Coordinates of k are in the reciprocal axes of the conventional cell."], "values": {"band_gap_eV": 3.06, "gap_type": "indirect, but nearly direct", "valence_top_at": "zone-boundary point k = (0, 1, 0)", "conduction_bottom_at": "zone-boundary point k = (0.5, 0.5, −0.5)", "least_direct_gap_eV": 3.08, "least_direct_gap_at": "zone-boundary point k = (0, 1, 0)", "band_gap_with_spin_orbit_eV": 3.06}, "structure": {"cell": {"a": 6.436, "b": 11.142, "c": 6.434, "beta": 109.55}, "sites": [["Mg", "2a", 0, 0, 0], ["Mg", "4g", 0, 0.3348, 0], ["Mg", "4h", 0, 0.1674, 0.5], ["Cd", "2d", 0, 0.5, 0.5], ["S", "4i", 0.244, 0, 0.7563], ["S", "8j", 0.2449, 0.1704, 0.2468]], "relaxed_in": "r²SCAN", "starting_structure": "a calculated one from the Alexandria database"}, "ground_state": {"method": "r²SCAN", "program": "dft", "energy_above_hull_meV_per_atom": 26, "band_gap_eV": 2.65, "magnetic_order": "none"}, "notes_on_the_results": {"notes": ["Spin–orbit coupling doesn't change the gap in r²SCAN on this structure, and so is taken not to change HSE06's."]}, "run_times": {"this_property": ["HSE06 single point with band energies (12 atoms, 36 k-points, bands at 2 k-points): 28 s on 16 vCPUs (AMD EPYC).", "r²SCAN+SOC single point with band energies (12 atoms, 36 k-points, with a search for the band edges over many further k-points): 73 s on 16 vCPUs (AMD EPYC).", "Together these used 27 vCPU-minutes.", "Of these, the runs added for a study of the band edges with spin–orbit coupling (methods run: r²SCAN+SOC) used 19 vCPU-minutes.", "A calculation may also rest on runs that weren't added for it."]}}